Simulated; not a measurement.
{"formula": "RbMnBr3", "space_group": "P6_3/mmc", "property": "band gap and magnetic moments under pressure", "method": {"name": "r²SCAN+U+rVV10 (U = 1.7 eV on Mn), from cells of slightly less and more volume with the shape and atoms relaxed, at 0 K", "program": "dft", "known_error": "In our tests of r²SCAN on nine mostly stiff crystals without moments, the gap's dE/d ln V was on average 1.0 eV from the measured one and its dE/dP 7 meV per GPa, though a soft crystal's error per GPa can be many times that, and those tests say nothing of a magnet's slopes."}, "notes": ["The remaining notes are on the crystal's structure and ground state.", "In our tests on five chlorides and bromides, the gap in r²SCAN with a U was up to 1.5 eV too narrow.", "r²SCAN+U+rVV10 can choose the wrong magnetic order, or give one to a crystal that really has none."], "caution": "Some of these results are doubtful; see the notes after them.", "values": {"gap_slope_with_pressure_meV_per_GPa": null, "gap_slope_with_log_volume_eV": null, "least_direct_gap_slope_with_log_volume_eV": null, "log_moment_slope_with_log_volume": 0.06, "hydrostatic_bulk_modulus_GPa": 19.5}, "structure": {"cell": {"a": 7.427, "c": 6.399}, "sites": [["Rb", "2c", "1/3", "2/3", 0.25], ["Mn", "2a", 0, 0, 0], ["Br", "6h", 0.8331, 0.6662, 0.25]], "relaxed_in": "r²SCAN+U+rVV10 (U = 1.7 eV on Mn)", "starting_structure": "a calculated one from the Materials Project"}, "ground_state": {"method": "r²SCAN+U+rVV10", "program": "dft", "energy_above_hull_meV_per_atom": 0, "band_gap_eV": 3.98, "magnetic_order": "antiferromagnetic"}, "notes_on_the_results": {"notes": ["With 2% less and more volume (steps of 0.02 in ln V), and the shape and atoms relaxed, in the same magnetic order, the pressure changes by +0.41 and −0.37 GPa, which is a bulk modulus of 19.5 GPa. Each 1% of volume changes a by 0.34% and c by 0.33%.", "The r²SCAN+U+rVV10 gap changes by −28 meV when squeezed and by +17 meV when stretched. Those make no single slope. The squeezed side alone gives a dE/d ln V of 1.40 eV and the stretched side 0.86, and neither counts as a result.", "The least direct gap changes by −26 meV when squeezed and by +16 meV when stretched. Those make no single slope. The squeezed side alone gives a dE/d ln V of 1.31 eV and the stretched side 0.79, and neither counts as a result.", "The integral of the spin density's size, which is 0.97 μB per atom, changes by −0.12% when squeezed and by +0.12% when stretched, so d ln m/d ln V is 0.06.", "In this method a strain lowers the structure's energy, so it is mechanically unstable, and these results are for it with its symmetry kept."]}, "run_times": {"this_property": ["r²SCAN+U+rVV10 relaxation in a fixed cell, 6 runs (20 atoms, 64 k-points, spin-polarised): from 17 s (2 steps) to 38 s (3 steps) on 16 vCPUs (AMD EPYC), summing to 2.9 min.", "r²SCAN+U+rVV10 single point with band energies, 3 runs (20 atoms, 64 k-points, spin-polarised): from 25 s (bands at 35 k-points) to 67 s (bands at 34 k-points) on 16 vCPUs (AMD EPYC), summing to 1.9 min.", "Together these used 77 vCPU-minutes."]}}